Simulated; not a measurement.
{"formula": "LuCo3B2", "space_group": "P6/mmm", "property": "relaxed structure and ground state", "method": {"name": "r²SCANh", "program": "dft", "in_general": "The crystal is relaxed with density functional theory in a plane-wave PAW code, using r²SCANh, a hybrid of r²SCAN with a tenth of exact exchange, with spin. DFT starts from a learned potential's guess (PET-MAD or PET-OMat) where that lies near the starting structure, and from the starting structure too where the guess goes far. A few collinear magnetic orders are tried wherever a moment survives, and the relaxation keeps the starting symmetry unless such an order lowers it. All this is at 0 K, for perfectly ordered crystals, without zero-point energy, spin–orbit coupling, a Hubbard U or long-range dispersion forces. Here r²SCAN relaxes each crystal first and searches its magnetic orders. r²SCANh then relaxes it again on a coarser k-mesh, and its energy is corrected to the usual mesh by the change that r²SCAN shows between the two. That leaves an error of about 2 meV per atom in an insulator, and up to 20 in a metal. Where both functionals give a crystal no moments and a gap of over 0.15 eV, and r²SCAN shows that the coarser mesh displaces its structure, that is corrected in the same way.", "caveats": ["In a magnetic alloy or element, r²SCANh has several states of the d orbitals, and one of lower symmetry may lie below this one. In our tests in HSE06 one did in four of eight such metals, by 0.04 to 0.21 eV per atom. Opposed spins can themselves lower the symmetry and reach such a state, so the difference between the two orders may be off by as much.", "The hcp Co that was compared keeps the crystal's symmetry. In our tests in HSE06, a state of its d orbitals with lower symmetry lay up to 0.11 eV per atom below that, though still above fcc Co."]}, "notes": ["In a magnetic alloy or element, r²SCANh has several states of the d orbitals, and one of lower symmetry may lie below this one. In our tests in HSE06 one did in four of eight such metals, by 0.04 to 0.21 eV per atom. Opposed spins can themselves lower the symmetry and reach such a state, so the difference between the two orders may be off by as much.", "r²SCANh began from r²SCAN's result, and ran on a coarser k-mesh. Its energy is corrected to the usual mesh by the change that r²SCAN shows between the two, which in a metal leaves it uncertain by 5 to 20 meV per atom.", "The hcp Co that was compared keeps the crystal's symmetry. In our tests in HSE06, a state of its d orbitals with lower symmetry lay up to 0.11 eV per atom below that, though still above fcc Co."], "structure": {"cell": {"a": 5.002, "c": 2.959}, "sites": [["Lu", "1a", 0, 0, 0], ["Co", "3g", 0.5, 0, 0.5], ["B", "2c", "1/3", "2/3", 0]], "relaxed_in": "r²SCANh", "starting_structure": "a measured one from the Crystallography Open Database", "before_relaxation": {"space_group": "P6/mmm", "cell": {"a": 4.959, "c": 3.035}, "sites": [["Lu", "1a", 0, 0, 0], ["Co", "3g", 0.5, 0, 0.5], ["B", "2c", "1/3", "2/3", 0]]}}, "values": {"volume_Å3_per_atom": 10.69, "density_g_per_cm3": 9.67, "formation_energy_eV_per_atom": -0.352, "band_gap_eV": 0.0, "magnetic_order": "ferrimagnetic", "net_spin_moment_μB_per_formula_unit": 0.99, "largest_atomic_spin_moment_μB": 1.16}, "measured": ["Measured at an unlisted temperature: a = 4.959 Å and c = 3.035 Å (Dopovidi Akademii Nauk Ukrains'koi RSR, Seriya A: Fiziko-Tekhnichni ta Matematichni Nauki, page 939, 1969; COD 1510620). The relaxed volume is 0.8% smaller."], "notes_on_the_results": {"notes": ["Relaxed LuCo₃B₂: space group P6/mmm, 6 atoms in the primitive cell, 10.69 Å³ per atom, 9.67 g/cm³", "Neighbours: Lu has 6 B at 2.89 Å, 12 Co at 2.91 Å and 2 Lu at 2.96 Å. Co has 4 B at 2.07 Å, 4 Co at 2.50 Å and 4 Lu at 2.91 Å. B has 6 Co at 2.07 Å and 3 Lu at 2.89 Å [BCo₆Lu₃ tricapped trigonal prism].", "Formation energy: −0.352 eV per atom, from hcp Lu (space group P6_3/mmc, ferromagnetic in the lowest state that our search found in r²SCANh, unlike the real metal), ferromagnetic fcc Co (space group Fm-3m; r²SCANh puts this form 136 meV per atom lower than hcp Co) and α-rhombohedral B (space group R-3m).", "Magnetism: ferrimagnetic, with a net moment of 0.99 μB per formula unit (μ₀M = 0.179 T). Spins are opposed in 2/3 of the Co–Co pairs at 2.50 Å and in none at 2.96 Å. The moments within atomic spheres, whose radii are about 0.4 of each atom's shortest bond and so grow with it, are Lu −0.07; Co 1.16 and −1.07 μB. r²SCAN searched the magnetic orders from seven collinear starts, and its best with opposed spins was then relaxed in r²SCANh, as were parallel spins. In r²SCANh it lies 43 meV per Co below them, give or take 40 on these k-meshes. In r²SCAN itself, the best order with opposed spins lies 8.9 meV per Co below parallel spins.", "This state strains the crystal by up to 0.6%, which is averaged out in the structure above.", "r²SCAN had relaxed the crystal to 10.45 Å³ per atom.", "Band gap (r²SCANh): none, so it is a metal."], "on_the_method": {"caveats": ["Its ground state is ferrimagnetic by opposed spins, unequal in size or number, on sites that are all alike in the starting structure."]}}, "run_times": {"this_calculation": ["r²SCAN single point, 16 runs: from 3 s (6 atoms, 588 k-points, light settings) to 50 s (12 atoms, 288 k-points, spin-polarised, light settings) on 4 vCPUs, summing to 3.3 min.", "r²SCAN single point, 2 runs (spin-polarised): 8 s (6 atoms, 1,700 k-points) and 18 s (12 atoms, 850 k-points) on 16 vCPUs (AMD EPYC).", "r²SCAN relaxation (6 atoms, 768 k-points, spin-polarised, 7 steps): 15 s on 4 vCPUs (AMD EPYC).", "r²SCAN relaxation, 3 runs (spin-polarised): from 15 s to 35 s (both of those: 6 atoms, 1,700 k-points, 5 steps) on 16 vCPUs, summing to 75 s.", "r²SCANh single point, 6 runs (6 atoms, 225 k-points, spin-polarised): 45 s to 1.8 min each on 16 vCPUs, summing to 8.4 min.", "r²SCANh relaxation, 2 runs (6 atoms, 225 k-points, spin-polarised): 2.0 min (4 steps) and 4.5 min (6 steps) on 16 vCPUs (AMD EPYC).", "Together these used 4.7 vCPU-hours."]}}